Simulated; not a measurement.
{"conductor": "Mo (bcc)", "boundary": "Σ11 (113)[1-10] symmetric tilt boundary", "disorientation_deg": 50.5, "guest": "Ni", "series": ["The resistance that guests add to the Σ11 (113)[1-10] symmetric tilt boundary of Mo (bcc)", "The resistance that Ni adds to conductors' grain boundaries"], "method": "Landauer transmission at zero bias between two semi-infinite perfect crystals, from plane-wave PAW DFT in our DFT code, in r²SCAN, PBEsol and LAK (the meta-GGA of Lebeda, Aschebrock and Kümmel), all on one structure. The junction's potential comes from a slab of 104 atoms, with about 15 Å or more of each crystal, k-points that span 38 Å or more, a Gaussian smearing of 0.1 eV and no search for lower electronic states. Each crystal's potential comes from a bulk run of its own. The plane waves fade out smoothly around 480 eV in r²SCAN, 360 eV in PBEsol and 570 eV in LAK. The conductance per area, G, is averaged over the electrons' energies at 300 K, with the atoms at rest, and is summed over 883 inequivalent k-points in r²SCAN, which the program refined. With G₁ and G₂ the perfect crystals' ballistic conductances, the specific resistance is 1/G − (1/G₁ + 1/G₂)/2, a formula that takes the arriving electrons' directions to be randomised. 1 fΩ m² is 10⁻¹⁵ Ω m². Those sizes and methods are of the cell with 3.04 guests per nm². The clean boundary has the same cutoffs, in its own repeat.", "structure_found_by": "The clean boundary is flat, ordered and at 0 K. 5,109 trials on interatomic potentials, ranked by the learned potential PET-MAD, proposed its forms. r²SCAN relaxed the best in a periodic bicrystal, whose boundaries are about 14 Å apart, and this is the lowest that ended soundly, or the simplest that ties with it. It was then set between two perfect crystals at r²SCAN's lattice, which were held at the offset of that bicrystal's grains, and r²SCAN relaxed the 19 Å between them again, in a slab with about 7 Å or more of each. At 1.01 guests per nm², a learned potential proposed the guest's sites, r²SCAN relaxed 7 of them, and the lowest sound one was taken. Each denser cell starts from that site in a smaller repeat, with no new search, so it needn't be the lowest form at its coverage, and whether it would form wasn't calculated. Every cell was relaxed as a bicrystal with guests at one of its two boundaries, whose grains could part and slide, and then between perfect crystals as the clean one was. The guests are an ordered array, and not a random one. The dilute guest had no moment over 0.1 μB, so no cell has spin.", "tests": "On 15 ordered grain boundaries in 11 conductors, 25 Å of each crystal in the slab changed the resistance by at most 0.5%. Relaxing a region about 10 Å thicker around each of those boundaries changed its resistance by at most 2%. As a second code, SIESTA with TBtrans repeated 200 of our smaller ordered boundaries in PBEsol, on the same structures and by the same formula. Of those, 95 had a guest, and 183 were drawn at random. It gave no result on 2 more. Our DFT code's whole resistance differed from SIESTA's by a median 1.3%, and by at most 20%. In seven null tests, in which the guest was the host's own atom in a shaken supercell, the resistance came within 1.5% of the clean boundary's, and our margin for a real change is twice that. Without the refined run, what the guests add in the main method moved by a median 0.2% of the clean boundary's resistance, and by at most 3%, in 51 cells of 19 cases. A null test at copper's coherent twin was then 3.6% off, so without that run the margin is 7% at a boundary that reflects under a tenth.", "lab_check": "We found no usable measurement of what a known amount of an impurity adds to a boundary's resistance. On elemental metals' clean boundaries this method missed its lab check, as in earlier studies, since real polycrystals resisted up to several times as much.", "the_dilute_site": {"about": "In r²SCAN, PBEsol and RPBE, on r²SCAN's structures, scaled to each method's lattice, at a fixed length and at 0 K. A negative energy favours the boundary over the guest's lowest site in the bulk. In 20 tests, twice the area moved such an energy by about 0.04 eV on average (3 to 6% of the mean size), and by 0.2 eV at most. The lab check above isn't of these energies.", "sort": "in place of Mo", "distance_from_the_boundary's_plane_A": 0.15, "segregation_energy_eV": {"r²SCAN": -1.53, "PBEsol": -1.4, "RPBE": -1.29}}, "by_coverage": [{"guests_per_nm2": 1.01, "guests'_spacing_along_their_rows_and_between_those_A": [10.0, 9.9], "doubts": ["Some of these results are doubtful; see the notes after them."], "results": {"r²SCAN": {"specific_resistance_fOhm_m2": 0.903, "conductance_per_fOhm_m2": 0.5801, "perfect_crystal's_ballistic_conductance_per_fOhm_m2": 1.22, "percent_of_channels_reflected": 52.4, "program's_estimate_of_the_k_sum's_error_in_the_conductance_percent": 1.0}, "PBEsol": {"specific_resistance_fOhm_m2": 0.856, "conductance_per_fOhm_m2": 0.6061, "perfect_crystal's_ballistic_conductance_per_fOhm_m2": 1.26, "percent_of_channels_reflected": 51.9, "program's_estimate_of_the_k_sum's_error_in_the_conductance_percent": 1.0}, "LAK": {"specific_resistance_fOhm_m2": 0.962, "conductance_per_fOhm_m2": 0.5515, "perfect_crystal's_ballistic_conductance_per_fOhm_m2": 1.18, "percent_of_channels_reflected": 53.1, "program's_estimate_of_the_k_sum's_error_in_the_conductance_percent": 0.9}}, "clean_boundary's_specific_resistance_fOhm_m2": {"r²SCAN": 0.858, "PBEsol": 0.817, "LAK": 0.91}, "added_resistance_fOhm_m2": {"r²SCAN": 0.046, "PBEsol": 0.04, "LAK": 0.052}, "added_as_percent_of_the_clean": {"r²SCAN": 5, "PBEsol": 5, "LAK": 6}, "agreement": "All 3 methods with a value have it raise the resistance, by 5% to 6%.", "in_r²SCAN": {"guest's_neighbours_within_1.25_times_its_shortest_bonds_A": {"Mo": [2.42, 2.5, 2.61, 2.61, 2.64, 2.64, 2.65, 2.82, 2.82, 2.97, 2.97]}, "widening_over_the_clean_boundary_A": -0.06, "grains'_slide_from_the_start_A": 0.03, "largest_change_in_a_distance_under_3.5_A_from_the_start_A": 0.03, "guest's_Bader_charge_e": -0.75}, "notes_on_the_results": {"doubts": ["In r²SCAN and PBEsol and LAK this cell or the clean one lacks the second, refined self-consistent run, so their difference is less sure.", "In the transmission's longer slab r²SCAN leaves a force of 0.14 eV/Å on a relaxed atom."]}}, {"guests_per_nm2": 3.04, "guests'_spacing_along_their_rows_and_between_those_A": [4.5, 7.4], "doubts": ["Some of these results are doubtful; see the notes after them."], "results": {"r²SCAN": {"specific_resistance_fOhm_m2": 1.05, "conductance_per_fOhm_m2": 0.5345, "perfect_crystal's_ballistic_conductance_per_fOhm_m2": 1.22, "percent_of_channels_reflected": 56.2, "program's_estimate_of_the_k_sum's_error_in_the_conductance_percent": 0.8}, "PBEsol": {"specific_resistance_fOhm_m2": 0.981, "conductance_per_fOhm_m2": 0.5631, "perfect_crystal's_ballistic_conductance_per_fOhm_m2": 1.26, "percent_of_channels_reflected": 55.3, "program's_estimate_of_the_k_sum's_error_in_the_conductance_percent": 0.9}, "LAK": {"specific_resistance_fOhm_m2": 1.15, "conductance_per_fOhm_m2": 0.4994, "perfect_crystal's_ballistic_conductance_per_fOhm_m2": 1.18, "percent_of_channels_reflected": 57.5, "program's_estimate_of_the_k_sum's_error_in_the_conductance_percent": 0.9}}, "clean_boundary's_specific_resistance_fOhm_m2": {"r²SCAN": 0.858, "PBEsol": 0.817, "LAK": 0.91}, "added_resistance_fOhm_m2": {"r²SCAN": 0.194, "PBEsol": 0.164, "LAK": 0.242}, "added_as_percent_of_the_clean": {"r²SCAN": 23, "PBEsol": 20, "LAK": 27}, "agreement": "All 3 methods with a value have it raise the resistance, by 20% to 27%.", "in_r²SCAN": {"guest's_neighbours_within_1.25_times_its_shortest_bonds_A": {"Mo": [2.39, 2.5, 2.59, 2.59, 2.6, 2.64, 2.64, 2.77, 2.82, 3.05, 3.05]}, "widening_over_the_clean_boundary_A": -0.22, "grains'_slide_from_the_start_A": 0.15, "largest_change_in_a_distance_under_3.5_A_from_the_start_A": 0.25, "guest's_Bader_charge_e": -0.74}, "notes_on_the_results": {"doubts": ["In r²SCAN and PBEsol and LAK this cell or the clean one lacks the second, refined self-consistent run, so their difference is less sure.", "In the transmission's longer slab r²SCAN leaves a force of 0.16 eV/Å on a relaxed atom."]}}], "the_boundary": {"about": "In r²SCAN, for the clean boundary in the periodic bicrystal. A bond joins atoms within 3.8 Å. An atom is disturbed if its neighbours lie, as a root mean square, over a tenth of the shortest bond from their places in either grain.", "lattice_constants_A": [3.151, 3.151, 3.151], "energy_J_m2": 2.032, "excess_volume_A3_per_A2": 0.28, "repeat's_area_A2": 32.9, "the_boundary's_plane_is": "no mirror or glide plane", "disturbed_atoms_per_nm2": 27.3, "net_bonds_missing_per_nm2": 12.1, "shortest_distances_A": {"bicrystal": {"Mo–Mo": 2.47}, "bulk": {"Mo–Mo": 2.73}}}, "structure_at_3.04_guests_per_nm2": {"guest's_place_among_the_atoms_between_counted_from_0": 19, "repeat_in_the_plane_A": [[4.4559, 0.0, 0.0], [-2.2279, 7.3892, 0.0]], "lower_crystal": {"fills_the_heights_below_A": 3.887, "vectors_A": [[-4.4559, 0.0, 0.0], [-2.2279, -7.3892, 0.0], [0.0, -2.687, 0.475]], "atoms_A": [["Mo", 1.114, 3.748, 6.975]]}, "atoms_between_A": [["Mo", 1.114, 5.093, 4.113], ["Mo", 1.114, 2.401, 4.598], ["Mo", -1.114, 7.099, 5.075], ["Mo", -1.114, 4.412, 5.548], ["Mo", 3.342, 1.727, 6.013], ["Mo", 1.114, 6.425, 6.497], ["Mo", 1.114, 3.746, 6.971], ["Mo", 1.114, 1.049, 7.457], ["Mo", -1.114, 5.749, 7.938], ["Mo", 3.342, 3.079, 8.394], ["Mo", 3.342, 0.389, 8.86], ["Mo", 1.114, 5.076, 9.359], ["Mo", 1.114, 2.431, 9.798], ["Mo", -1.114, 7.059, 10.302], ["Mo", -1.114, 4.41, 10.851], ["Mo", 3.342, 1.738, 11.176], ["Mo", 1.114, 6.366, 11.652], ["Mo", 1.114, 3.815, 12.25], ["Mo", 1.114, 1.134, 12.458], ["Ni", 3.342, 0.333, 13.618], ["Mo", 3.342, 2.93, 13.674], ["Mo", -1.113, 5.661, 13.907], ["Mo", 1.114, 0.726, 14.869], ["Mo", 1.115, 3.521, 15.066], ["Mo", 1.115, 6.106, 15.527], ["Mo", 3.342, 1.493, 16.133], ["Mo", -1.113, 4.166, 16.471], ["Mo", -1.113, 6.811, 17.034], ["Mo", 1.115, 2.172, 17.507], ["Mo", 1.115, 4.816, 17.953], ["Mo", 3.343, 0.125, 18.425], ["Mo", 3.343, 2.821, 18.923], ["Mo", -1.113, 5.497, 19.375], ["Mo", 1.115, 0.801, 19.874], ["Mo", 1.115, 3.488, 20.334], ["Mo", 1.115, 6.171, 20.813], ["Mo", 3.343, 1.468, 21.285], ["Mo", -1.113, 4.162, 21.766], ["Mo", -1.113, 6.845, 22.239], ["Mo", 1.115, 2.151, 22.726]], "upper_crystal": {"fills_the_heights_above_A": 22.949, "vectors_A": [[4.4559, 0.0, 0.0], [2.2279, 7.3892, 0.0], [0.0, 2.687, 0.475]], "atoms_A": [["Mo", 1.115, 3.493, 20.336]]}}, "run_times": ["r²SCAN relaxation between two leads, in our DFT code (70 atoms): 14 s on one H200.", "r²SCAN relaxation of a bicrystal and its third vector, in our DFT code (168 atoms): 373 s on 32 vCPUs (AMD EPYC).", "r²SCAN relaxation of a bicrystal and its third vector, in our DFT code (168 atoms): 18 s on one H100.", "r²SCAN relaxation between two leads, in our DFT code, 2 runs (70 to 210 atoms): 16 to 38 s each on one H100.", "r²SCAN transmission in our DFT code, 3 runs (104 to 312 atoms): 72 to 827 s each on one H100.", "PBEsol transmission in our DFT code, 3 runs (104 to 312 atoms): 93 to 788 s each on one H100.", "LAK transmission in our DFT code, 2 runs (104 to 312 atoms): 169 to 1,010 s each on one H100.", "LAK transmission in our DFT code (104 atoms): 2,989 s on 32 vCPUs (Intel Xeon).", "r²SCAN relaxation of a bicrystal and its third vector, in our DFT code, 2 runs (56 atoms): 119 to 392 s each on 16 vCPUs (Intel Xeon, Intel Xeon Platinum 8488C)."]}